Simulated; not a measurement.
{"formula": "Bi2Se3", "space_group": "R-3m", "property": "relaxed structure and ground state", "method": {"name": "PBEsol", "program": "dft", "in_general": "The crystal is relaxed with density functional theory in a plane-wave PAW code, using PBEsol, a GGA functional, with spin. DFT starts from a learned potential's guess (PET-MAD or PET-OMat) where that lies near the starting structure, and from the starting structure too where the guess goes far. A few collinear magnetic orders are tried wherever a moment survives, and the relaxation keeps the starting symmetry unless such an order lowers it. All this is at 0 K, for perfectly ordered crystals, without zero-point energy, spin–orbit coupling, a Hubbard U or long-range dispersion forces.", "caveats": ["Spin–orbit coupling, which is left out, may narrow or close this gap. In our tests on 266 insulators with bismuth, pooled over methods from PBE and r²SCAN to hybrids and G₀W₀, it took 0.45 eV off the gap in the median, and up to 1.7."]}, "structure": {"cell": {"a": 4.129, "c": 28.721}, "sites": [["Bi", "6c", 0, 0, 0.4], ["Se", "3a", 0, 0, 0], ["Se", "6c", 0, 0, 0.2121]], "relaxed_in": "PBEsol", "starting_structure": "a measured one from the Crystallography Open Database", "before_relaxation": {"space_group": "R-3m", "cell": {"a": 4.143, "c": 28.636}, "sites": [["Bi", "6c", 0, 0, 0.4008], ["Se", "3a", 0, 0, 0], ["Se", "6c", 0, 0, 0.2117]]}}, "values": {"volume_Å3_per_atom": 28.27, "density_g_per_cm3": 7.69, "formation_energy_eV_per_atom": -0.378, "band_gap_eV": 0.15, "least_direct_gap_eV": 0.15, "magnetic_order": "none"}, "measured": ["Measured at an unlisted temperature: a = 4.143 Å and c = 28.636 Å (Nakajima, Journal of Physics and Chemistry of Solids, 1963; COD 9011965). The relaxed volume is 0.4% smaller. In the measured cell, the relaxed fractional coordinates put every atom within 0.03 Å of its measured place."], "notes_on_the_results": {"notes": ["Relaxed Bi₂Se₃: space group R-3m, 5 atoms in the primitive cell, 28.27 Å³ per atom, 7.69 g/cm³", "Neighbours: Bi has 6 Se (3 at 2.85 and 3 at 3.06 Å) [BiSe₆ octahedron, angles 85 to 93°]. Se1 has 6 Bi at 3.06 Å. Se2 has 3 Bi at 2.85 Å.", "The strongest bonds, judged by their lengths, form layers, and the shortest contact between those is Se–Se at 3.53 Å.", "Formation energy: −0.378 eV per atom, from rhombohedral Bi (space group R-3m) and trigonal Se (space group P3_121).", "Magnetism: no moments survive from a start with parallel spins.", "Band gap (PBEsol): 0.15 eV, direct, at Γ. Spin–orbit coupling, which is left out, may narrow or close this gap. In our tests on 266 insulators with bismuth, pooled over methods from PBE and r²SCAN to hybrids and G₀W₀, it took 0.45 eV off the gap in the median, and up to 1.7."]}, "run_times": {"this_calculation": ["PBEsol single point, 3 runs (5 atoms, 100 k-points): from 5 s (light settings) to 11 s (spin-polarised) on 4 vCPUs (Intel Xeon), summing to 24 s.", "PBEsol relaxation, 2 runs (5 atoms): 35 s (121 k-points, 8 steps) and 41 s (338 k-points, 6 steps) on 4 vCPUs (Intel Xeon).", "PBEsol single point with band energies, 3 runs (5 atoms, 200 k-points): from 7 s (bands at 14 k-points) to 18 s (bands at 104 k-points) on 4 vCPUs (Intel Xeon), summing to 32 s.", "Together these used 8.8 vCPU-minutes."]}}